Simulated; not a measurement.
{"formula": "LaPtAuCd2", "space_group": "I4mm", "property": "Bader charges", "method": {"name": "r²SCAN, with Bader's analysis of the density", "program": "our DFT code", "known_error": "In our tests on over 100 crystals, our DFT code's and VASP's mean charges of an element differed by 0.01 e in the median, and by about 0.3 e at most, in perchlorates, where our DFT code's match a calculation with all the electrons."}, "notes": ["A Bader charge is not an oxidation state: in a salt it's usually smaller, and in an alloy it also counts how the atoms share the space.", "Our own script averages the atoms' charges, and gives any maximum of the density on a bond between two like atoms of a non-metal or metalloid to those atoms.", "Electrons between the atoms, as in an electride, count as an atom's unless the density has a maximum there.", "The values leave out spin–orbit coupling."], "structure": {"cell": {"a": 4.146, "c": 13.224}, "sites": [["La", "2a", 0, 0, 0], ["Pt", "2a", 0, 0, 0.4111], ["Au", "2a", 0, 0, 0.6152], ["Cd", "4b", 0, 0.5, 0.2645]], "relaxed_in": "r²SCAN", "starting_structure": "a calculated one from the Open Quantum Materials Database"}, "values": {"mean_charges_e": {"La": 1.68, "Pt": -1.22, "Au": -0.96, "Cd": 0.25}, "mean_basin_volumes_Å3": {"La": 22.3, "Pt": 25.5, "Au": 26.6, "Cd": 19.6}}, "ground_state": {"method": "r²SCAN", "program": "our DFT code", "energy_above_hull_meV_per_atom": 3, "magnetic_order": "none"}, "run_times": {"this_property": ["Our DFT code, r²SCAN single point with Bader charges (5 atoms, 800 k-points): 13 s on 4 vCPUs (AMD EPYC)."]}}